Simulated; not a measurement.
{"formula": "BaNi2Sb2", "space_group": "P2_1/m", "property": "plasma frequency and Fermi velocity", "method": {"name": "r²SCAN", "program": "The DFT code and BoltzTraP2 26.3.1", "known_error": "In our tests on 28 metals, its plasma frequencies missed the measured ones by 13% in the median and were mostly too high, most of all in the magnets Fe and FeSn, at 1.7 and 2.6 times the measured."}, "notes": ["BoltzTraP2 interpolated the bands from 5430 irreducible k-points. The sums over the Fermi surface are at 300 K, without spin–orbit coupling. The plasma frequency is Drude's, unscreened. All electrons are taken to have one mean free path λ, which isn't calculated. Correlations that make electrons heavier are left out."], "structure": {"cell": {"a": 4.605, "b": 4.587, "c": 10.399, "beta": 90.68}, "sites": [["Ba", "2e", 0.2459, 0.25, 0.2434], ["Ni", "2e", 0.2519, 0.25, 0.6173], ["Ni", "2e", 0.7818, 0.25, 0.0006], ["Sb", "2e", 0.2657, 0.25, 0.8802], ["Sb", "2e", 0.7495, 0.25, 0.4996]], "relaxed_in": "r²SCAN", "starting_structure": "a calculated one from the Open Quantum Materials Database"}, "values": {"plasma_frequency_eV": 3.74, "rms_fermi_velocity_1e5_m_per_s": 4.19, "resistivity_times_mean_free_path_1e-16_ohm_m2": 15.6, "lowest_plasma_frequency_eV": 2.0, "highest_plasma_frequency_eV": 4.41, "resistivity_times_mean_free_path_along_best_axis_1e-16_ohm_m2": 11.6, "resistivity_times_mean_free_path_along_worst_axis_1e-16_ohm_m2": 45.5}, "ground_state": {"method": "r²SCAN", "program": "dft", "energy_above_hull_meV_per_atom": 40, "magnetic_order": "none"}, "notes_on_the_results": {"notes": ["The plasma frequency is 4.41 eV along b, 4.32 along a and 2.00 along c, with a root mean square of 3.74. On their own k-mesh, these sums have 0.67 states per eV and atom at the Fermi level.", "The resistivity times λ is 11.6 × 10⁻¹⁶ Ω m² along b, 11.9 along a and 45.5 along c, with a harmonic mean of 15.6.", "The remaining notes are on the crystal's structure and ground state.", "The crystal lies 40 meV per atom above another structure of this formula, one built by analogy with a form of BaNi₂As₂, in space group C2/m."]}, "run_times": {"this_property": ["r²SCAN single point with band energies, 14 runs (10 atoms, 196 k-points): from 12 s (bands at 270 k-points) to 73 s (bands at 320 k-points) on 16 vCPUs, summing to 6.7 min.", "BoltzTraP2, band interpolation and Boltzmann transport, 4 runs (10 atoms, 6 bands): from 7 s (105 irreducible k-points) to 16 s (1,901 irreducible k-points) on 4 vCPUs (AMD EPYC), summing to 42 s.", "BoltzTraP2, band interpolation and Boltzmann transport (10 atoms, 6 bands, 5,430 irreducible k-points): 1.7 min on 32 vCPUs (AMD EPYC).", "Together these used 2.7 vCPU-hours."]}}